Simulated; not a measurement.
{"formula": "Ti2RuRh9", "space_group": "P4/mmm", "property": "electric field gradients and quadrupole couplings", "method": {"name": "r²SCAN", "program": "dft", "known_error": "In our tests on 74 crystals, 83 quadrupole couplings of various elements lay typically 10% from the measured ones, and within 25% four times in five, though small ones can be far off."}, "notes": ["The gradients are for atoms at rest. Vzz is the tensor's principal value of largest size. A coupling is the size of eQVzz/h, for the isotope's tabulated quadrupole moment Q (Stone, IAEA, INDC(NDS)-0833, 2021). A site's number counts its element's sites in the structure's order."], "caution": "Some of these results are doubtful; see the notes after them.", "values": {"sites": {"Ti": {"Vzz_1e21_V_per_m2": -0.09, "asymmetry": 0.0, "Vzz_axis": "along c", "isotope": "49Ti", "quadrupole_coupling_size_MHz": 0.512, "highest_NQR_line_MHz": 0.11}, "Ru": {"Vzz_1e21_V_per_m2": -0.29, "asymmetry": 0.0, "isotope": "101Ru", "quadrupole_coupling_size_MHz": 3.19, "highest_NQR_line_MHz": 0.958}, "Rh1": {"Vzz_1e21_V_per_m2": null}, "Rh2": {"Vzz_1e21_V_per_m2": -4.49, "asymmetry": 0.3}, "Rh3": {"Vzz_1e21_V_per_m2": -3.99, "asymmetry": 0.0}, "Rh4": {"Vzz_1e21_V_per_m2": -1.47, "asymmetry": 0.08}}}, "structure": {"cell": {"a": 3.805, "c": 11.486}, "sites": [["Ti", "2g", 0, 0, 0.3384], ["Ru", "1a", 0, 0, 0], ["Rh", "1c", 0.5, 0.5, 0], ["Rh", "2e", 0, 0.5, 0.5], ["Rh", "2h", 0.5, 0.5, 0.3314], ["Rh", "4i", 0, 0.5, 0.1632]], "relaxed_in": "r²SCAN", "starting_structure": "a calculated one from the Alexandria database"}, "ground_state": {"method": "r²SCAN", "program": "dft", "energy_above_hull_meV_per_atom": 16, "magnetic_order": "none"}, "notes_on_the_results": {"notes": ["In 10²¹ V/m², Vzz comes out as −1.05 (asymmetry 0.00) at Rh1. That isn't given as a value, since it changes much with the k-points.", "At Ti, a coarser mesh of k-points changes the gradient by 17%.", "At Ru, Rh2, Rh3 and Rh4, a coarser mesh of k-points may change the gradient by up to a quarter, or by 0.04 × 10²¹ V/m² where it is small."]}, "run_times": {"this_property": ["r²SCAN single point with electric field gradients (12 atoms, 1,152 k-points): 32 s on 16 vCPUs (Intel Xeon).", "r²SCAN single point with electric field gradients (12 atoms, 486 k-points): 35 s on 4 vCPUs (Intel Xeon).", "Together these used 11 vCPU-minutes."]}}